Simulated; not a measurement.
{"material": "amorphous In₁₁Sn₇Se₅₂Te₃₀", "nominal_atomic_percent": {"In": 11.0, "Se": 52.0, "Sn": 7.0, "Te": 30.0}, "how_its_cells_were_made": "A learned potential (a NEP) cooled 6 melts of about 100 atoms (starting temperature 1200 K) at 0.7 to 2.1 K/ps, under 0.3 GPa, and another, PET-MAD, annealed them. VASP, in r²SCAN+rVV10 without spin, then relaxed each glass's atoms and volume at 0 K. The melts were cooled under a load, which was chosen to bring six trial glasses near their measured densities. So fast a quench leaves more disorder than a real glass has, and the composition may really crystallise or unmix.", "cell": "Number 5 of 6. One cell's values scatter about the glass's.", "atoms_in_the_cell": {"In": 10, "Se": 51, "Sn": 7, "Te": 30}, "structure": {"method": "A learned potential's quench, last relaxed in r²SCAN+rVV10 by our DFT code.", "cubic_cell_side_angstrom": 14.524, "positions_angstrom": {"In": [[10.52, 1.92, 12.22], [0.55, 11.88, 6.2], [11.29, 6.51, 2.32], [10.18, 1.16, 7.69], [9.1, 3.98, 0.65], [9.36, 2.11, 4.33], [12.35, 14.09, 4.96], [1.68, 11.07, 13.42], [0.02, 12.88, 2.02], [13.76, 14.05, 13.21]], "Se": [[9.68, 6.6, 14.37], [9.62, 14.23, 5.6], [12.05, 2.07, 3.72], [9.51, 3.52, 6.74], [3.12, 0.33, 6.58], [2.7, 12.48, 1.19], [1.79, 8.54, 14.36], [13.99, 4.31, 8.78], [9.37, 4.83, 3.18], [9.45, 0.19, 9.99], [10.05, 10.75, 8.32], [3.14, 2.26, 14.48], [10.33, 6.52, 8.6], [13.08, 0.93, 10.99], [11.61, 3.43, 14.29], [0.28, 10.38, 3.37], [13.37, 5.1, 1.51], [7.96, 3.0, 12.83], [12.79, 1.09, 7.25], [5.84, 2.34, 2.3], [0.72, 3.13, 4.96], [9.36, 10.38, 3.79], [12.07, 8.89, 1.24], [14.27, 0.89, 0.89], [4.63, 8.77, 2.26], [0.39, 6.29, 2.91], [8.95, 1.39, 1.72], [13.71, 11.62, 14.18], [6.76, 8.02, 8.71], [6.54, 12.32, 9.39], [6.69, 1.67, 8.02], [1.01, 13.09, 8.49], [6.56, 5.37, 1.72], [11.86, 12.87, 2.6], [12.45, 11.55, 6.12], [1.52, 10.02, 10.88], [2.32, 2.82, 10.92], [8.34, 9.25, 11.87], [1.93, 5.72, 6.64], [8.78, 8.12, 3.38], [4.59, 4.83, 9.22], [2.12, 9.78, 6.42], [0.61, 13.89, 4.49], [1.63, 13.61, 12.05], [10.98, 14.26, 13.65], [4.49, 8.24, 11.66], [5.24, 7.3, 5.78], [11.68, 7.86, 4.81], [10.86, 3.86, 10.5], [13.83, 8.61, 8.0], [5.28, 13.7, 12.6]], "Sn": [[7.88, 10.18, 9.56], [12.85, 3.72, 6.27], [12.1, 10.37, 3.72], [0.08, 8.51, 1.65], [11.63, 1.25, 1.25], [3.15, 14.27, 13.96], [11.52, 8.77, 9.16]], "Te": [[8.53, 4.77, 11.01], [6.03, 10.27, 3.73], [5.89, 6.56, 12.89], [4.54, 12.43, 4.6], [4.84, 10.76, 12.68], [5.72, 4.61, 5.23], [8.53, 7.35, 7.01], [4.44, 0.7, 8.71], [1.37, 6.83, 11.29], [9.26, 11.02, 0.74], [7.7, 7.81, 0.9], [4.15, 11.38, 9.99], [0.62, 2.14, 8.93], [3.56, 6.98, 3.91], [4.26, 10.99, 6.97], [12.14, 9.07, 11.87], [3.26, 2.36, 2.46], [9.46, 11.48, 12.58], [14.18, 11.45, 9.85], [6.88, 12.39, 1.41], [7.01, 4.35, 7.77], [13.89, 7.11, 5.88], [2.56, 3.02, 6.67], [4.31, 5.73, 0.56], [0.97, 4.27, 12.45], [6.37, 1.76, 4.75], [7.13, 0.01, 14.23], [13.14, 6.54, 11.62], [3.38, 6.84, 8.38], [11.7, 13.44, 10.18]]}}, "density": {"method": "The volume that VASP's r²SCAN+rVV10 gave after the learned potential's quench.", "known_error": "It was about 4% under the measured density in 32 chalcogenide glasses and films.", "g_per_cm3": 5.33}, "thermal_conductivity": {"method": "Calculated by the harmonic theory of Allen and Feldman, in r²SCAN+rVV10 without spin, by our plane-wave PAW DFT code. That relaxed the cell's atoms again at its volume, to 0.003 eV/Å, and found its force constants by perturbation theory, at 300 eV and Γ. They were interpolated to 4×4×4 wavevectors. The long-ranged forces of the Born charges are left out in this cell, where the filled and empty levels at that k-point, which may be a defect's, lie within 0.5 eV, and the levels there are smeared by 0.05 eV. A mode's diffusivity sums its couplings to the others by the heat flux, and we gave that sum's delta function a Gaussian's standard deviation of 0.34 meV, which is four spacings of the lower half of the modes. The modes have Bose–Einstein statistics, and the structure is frozen at every temperature. Anharmonicity, the long free paths of sound waves, any electrons' heat and a film's interfaces are left out.", "known_error": "It usually reads low, and it failed its check on changes. For about 35 chalcogenide glasses and films at room temperature, it gave a median of about 0.75 of the measured value, and 0.6 to 1.15 for eight in ten. Most bulk selenides read about 0.7, as did Ge₂Sb₂Te₅, the best-measured film, while one laboratory's films and two Te-rich glasses mostly read high. It followed the changes among bulk Ge–Ga–Se glasses, but among like tellurides it did worse than assuming none. Other temperatures are unchecked, and many such glasses soften or crystallise below 600 K.", "at_300_k_w_per_m_k": 0.155, "along_x_y_and_z_at_300_k_w_per_m_k": [0.155, 0.153, 0.156], "by_temperature_w_per_m_k": {"100 K": 0.142, "150 K": 0.15, "200 K": 0.153, "250 K": 0.154, "300 K": 0.155, "400 K": 0.156, "500 K": 0.156, "600 K": 0.156}}, "notes_on_the_results": {"remarks": ["1 of the 6 melts showed Bragg peaks at first, and ended amorphous only when cooled again, faster."]}, "run_times": ["r²SCAN+rVV10 relaxation, perturbation theory and Allen–Feldman sums in our DFT code (98 atoms): 995 s on 16 vCPUs (AMD EPYC)."]}